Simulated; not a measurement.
{"formula": "Ti3Ta2Al2", "space_group": "R-3m", "property": "electric field gradients and quadrupole couplings", "method": {"name": "r²SCAN", "program": "dft", "known_error": "In our tests on 74 crystals, none a known magnet or with a U, 83 quadrupole couplings lay typically 10% from the measured ones, but small ones can be far off, and in four salts with nearly degenerate d orbitals Fe's Mössbauer splittings were mostly 1.6 to 3 times too large."}, "notes": ["The gradients are for atoms at rest. Vzz is the tensor's principal value of largest size. A coupling is the size of eQVzz/h, for the isotope's tabulated quadrupole moment Q (Stone, IAEA, INDC(NDS)-0833, 2021). A site's number counts its element's sites in the structure's order.", "Spin–orbit coupling is left out, which can move the gradients at and beside Ta. In our tests it moved some heavy elements' by next to nothing, and Bi's in Bi₂Se₃ by over half.", "The gradients are those of the magnetic state, whose order, uneven filling of the orbitals or slight distortion can give a site a gradient or an asymmetry that the structure's symmetry forbids. Where it makes a site's atoms differ, the largest is given. An NQR line leaves out the hyperfine field of that order, which would split it."], "caution": "Some of these results are doubtful; see the notes after them.", "values": {"sites": {"Ti1": {"Vzz_1e21_V_per_m2": -5.41, "asymmetry": 0.0, "isotope": "49Ti", "quadrupole_coupling_size_MHz": 32.3, "highest_NQR_line_MHz": 6.93}, "Ti2": {"Vzz_1e21_V_per_m2": 2.31, "asymmetry": 0.0, "isotope": "49Ti", "quadrupole_coupling_size_MHz": 13.8, "highest_NQR_line_MHz": 2.95}, "Ta": {"Vzz_1e21_V_per_m2": -2.79, "asymmetry": 0.0, "isotope": "181Ta", "quadrupole_coupling_size_MHz": 214, "highest_NQR_line_MHz": 45.9}, "Al": {"Vzz_1e21_V_per_m2": 0.54, "asymmetry": 0.0, "Vzz_axis": "along c (along its bonds to Ta and Ti)", "isotope": "27Al", "quadrupole_coupling_size_MHz": 1.92, "highest_NQR_line_MHz": 0.577}}}, "structure": {"cell": {"a": 4.534, "c": 20.043}, "sites": [["Ti", "3a", 0, 0, 0], ["Ti", "6c", 0, 0, 0.4248], ["Ta", "6c", 0, 0, 0.1389], ["Al", "6c", 0, 0, 0.2778]], "relaxed_in": "r²SCAN", "starting_structure": "a calculated one from the Alexandria database"}, "ground_state": {"method": "r²SCAN", "program": "dft", "energy_above_hull_meV_per_atom": 78, "magnetic_order": "antiferromagnetic"}, "notes_on_the_results": {"notes": ["By Löwdin's projections, Al's p orbital along the axis of Vzz holds 0.88 electrons, and the two across it 0.91 each on average. These counts move charge from anions to cations, so they compare only between sites with like neighbours, and to about 0.03 electron. In our tests an imbalance of under 0.2 electron followed the gradient poorly.", "At Ti1, Ti2 and Ta, a coarser mesh of k-points may change the gradient by up to a quarter, or by 0.04 × 10²¹ V/m² where it is small.", "The remaining notes are on the crystal's structure and ground state.", "DFT often gives a metal weak moments that the real one lacks, so this one's may not be real."]}, "run_times": {"this_property": ["r²SCAN single point with electric field gradients, 2 runs (14 atoms, spin-polarised): 20 s (432 k-points) and 34 s (784 k-points) on 16 vCPUs (AMD EPYC).", "r²SCAN single point (14 atoms, 432 k-points, spin-polarised): 26 s on 16 vCPUs (AMD EPYC).", "Together these used 21 vCPU-minutes."]}}